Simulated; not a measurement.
{"formula": "LaInO3", "space_group": "P6_3cm", "property": "vacancy", "of": {"defect": "In vacancy", "charge": 0}, "method": {"name": "r²SCAN supercell, relaxed in a fixed cell", "program": "dft", "known_error": "In 25 pure metals the vacancy's energy was 0.3 eV from the measured one on average and up to 1.1 eV off, and five vacancies other than O's in compounds with a gap were 0.2 to 1.1 eV too low; no alloy or metallic compound was checked, and of magnetic compounds only two oxides, whose O vacancies were 0.3 and 0.9 eV too high."}, "notes": ["It is in a supercell of 90 atoms that repeats every 11.4 Å.", "In the compound the chemical potential of In is at most its element's, and wherever it is lower, the vacancy costs less by as much.", "Only the neutral defect was calculated, though in a crystal with a gap a charged one may cost less.", "The remaining notes are on the crystal's structure and ground state.", "The gap in r²SCAN is typically 20 to 30% too narrow, by our tests."], "structure": {"cell": {"a": 6.61, "c": 12.437}, "sites": [["La", "2a", 0, 0, 0], ["La", "4b", "1/3", "2/3", 0.0302], ["In", "6c", 0.3337, 0, 0.2682], ["O", "2a", 0, 0, 0.2886], ["O", "4b", "1/3", "2/3", 0.2524], ["O", "6c", 0.3136, 0, 0.1012], ["O", "6c", 0.3531, 0, 0.4347]], "relaxed_in": "r²SCAN", "starting_structure": "a calculated one from the Alexandria database"}, "values": {"formation_energy_with_its_atom_put_in_its_element_eV": 7.93, "the_same_with_no_atom_moved_eV": 9.84, "element_as": "tetragonal In (space group I4/mmm)", "change_of_net_moment_muB": 1.0}, "ground_state": {"method": "r²SCAN", "program": "dft", "energy_above_hull_meV_per_atom": 25, "magnetic_order": "none"}, "notes_on_the_results": {"notes": ["Relaxing moves the nearest atoms: 5 O by between 0.55 Å inwards and 0.41 Å outwards. That counts only the distance from the site, and the whole move is up to 1.43 Å. The distances that shorten by 0.4 Å or more, to under 3.6 Å, are 1 O–O from 3.12 to 1.33 Å, 2 In–O from 4.29 to 3.22 Å, 2 O–O from 3.71 to 3.04 Å and 1 O–O from 4.16 to 3.56 Å.", "The crystal's gap in r²SCAN is 2.71 eV, and the vacancy leaves 5.0 electrons in it, about 0.3 eV above the valence band, and 1.0 empty states in it, about 1.5 eV above the valence band. Further filled levels lie up to about 0.2 eV above the valence band.", "A learned potential (PET-OMat) gave DFT its first guess. It also pushed the atoms around this vacancy to look for other minima, and the lowest that it reached in that way led DFT to the form that counts. Such a search can miss a still lower one. Eight further starting structures for DFT had a new bond between two of the vacancy's anions, or one anion moved into the empty site. Those gave no clearly lower form. Also relaxed: the same site from a starting structure with bonded anions, 0.04 eV higher (its largest move is O's 1.50 Å, its shortest new contact is O–O at 1.33 Å and its highest filled level lies about 0.5 eV above the valence band); the same site from a starting structure with bonded anions, 0.10 eV higher (its largest move is O's 1.45 Å, its shortest new contact is O–O at 1.33 Å and its highest filled level lies about 0.5 eV above the valence band); the same site from a starting structure with an anion in the empty site, 0.23 eV higher (its largest move is O's 1.49 Å, its shortest new contact is O–O at 1.32 Å and its highest filled level lies about 0.6 eV above the valence band); the same site from a starting structure with bonded anions, 0.34 eV higher; the same site from its first guess, 1.21 eV higher.", "The remaining notes are on the crystal's structure and ground state.", "The crystal lies 25 meV per atom above another structure of this formula, a measured one (COD 2013696) in space group Pnma."]}, "run_times": {"this_property": ["The learned potential PET-OMat, relaxations of a supercell with a vacancy (89 atoms, 1 defect position): 70 s on 16 vCPUs (AMD EPYC).", "r²SCAN relaxation in a fixed cell, 23 runs (2×2×2 k-mesh): from 37 s (89 atoms, 5 steps) to 2.8 min (89 atoms, 14 steps) on 16 vCPUs (AMD EPYC), summing to 39 min.", "r²SCAN single point, 28 runs (89 atoms, spin-polarised): from 39 s (2×2×2 k-mesh) to 3.4 min (3×3×3 k-mesh) on 16 vCPUs (AMD EPYC), summing to 36 min.", "r²SCAN single point, 2 runs (30 atoms): 19 s (24 k-points) and 36 s (81 k-points) on 4 vCPUs (AMD EPYC).", "Together these used 21 vCPU-hours.", "Its runs, timed or not, include those on the perfect crystal, but not any shared ones behind its element's energy."]}}